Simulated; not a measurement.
{"formula": "C9H9BrCuN5", "space_group": "P-1", "property": "electric field gradients and quadrupole couplings", "method": {"name": "r²SCAN+rVV10", "program": "dft", "known_error": "In our tests on 74 crystals, 83 quadrupole couplings of various elements lay typically 10% from the measured ones, and within 25% four times in five, though small ones can be far off."}, "notes": ["The gradients are for atoms at rest. Vzz is the tensor's principal value of largest size. A coupling is the size of eQVzz/h, for the isotope's tabulated quadrupole moment Q (Stone, IAEA, INDC(NDS)-0833, 2021). A site's number counts its element's sites in the structure's order.", "Our tests had no ²H, and no ¹⁴N in a molecule. Where water or a CH₃, NH₃ or NH₄ group turns, a measured coupling is an average, and can be far smaller.", "The remaining notes are on the crystal's structure and ground state.", "r²SCAN binds monovalent Cu in halides too weakly against divalent Cu and the metal, by 0.3 to 0.5 eV for each Cu atom in our tests against measurement. So it makes the real CuCl, CuBr and CuI unstable, and halides with less Cu too stable.", "r²SCAN+rVV10 puts Cu's and Ag's filled d levels too high, so such a compound's gap is typically 0.6 to 1.1 eV too narrow, and can close."], "caution": "Some of these results are doubtful; see the notes after them.", "structure": {"cell": {"a": 7.378, "b": 7.63, "c": 9.673, "alpha": 82.15, "beta": 76.39, "gamma": 85.82}, "sites": [["Cu", "2i", 0.1655, 0.3309, 0.3854], ["C", "2i", 0.079, 0.1447, 0.6661], ["C", "2i", 0.171, 0.8127, 0.928], ["C", "2i", 0.1919, 0.1122, 0.5205], ["C", "2i", 0.1982, 0.5874, 0.1309], ["C", "2i", 0.2798, 0.7183, 0.0241], ["C", "2i", 0.3648, 0.1825, 0.4604], ["C", "2i", 0.4447, 0.327, 0.8834], ["C", "2i", 0.4634, 0.7601, 0.016], ["C", "2i", 0.4626, 0.548, 0.2218], ["N", "2i", 0.0123, 0.2109, 0.0601], ["N", "2i", 0.0644, 0.0949, 0.1576], ["N", "2i", 0.0856, 0.9939, 0.7758], ["N", "2i", 0.2357, 0.942, 0.8246], ["N", "2i", 0.287, 0.5049, 0.2287], ["H", "2i", 0.0687, 0.8313, 0.333], ["H", "2i", 0.0576, 0.5475, 0.1395], ["H", "2i", 0.1288, 0.2587, 0.701], ["H", "2i", 0.1529, 0, 0.4776], ["H", "2i", 0.3014, 0.2995, 0.8881], ["H", "2i", 0.4264, 0.2665, 0.5176], ["H", "2i", 0.4595, 0.1267, 0.3717], ["H", "2i", 0.4696, 0.5217, 0.6976], ["H", "2i", 0.4676, 0.1413, 0.0677], ["Br", "2i", 0.1611, 0.6174, 0.5912]], "relaxed_in": "r²SCAN+rVV10", "starting_structure": "a measured one from the Crystallography Open Database"}, "values": {"sites": {"Cu": {"Vzz_1e21_V_per_m2": -4.54, "asymmetry": 0.93, "Vzz_axis": "towards a neighbouring C", "isotope": "63Cu", "quadrupole_coupling_size_MHz": 24.2, "highest_NQR_line_MHz": 13.7}, "C1": {"Vzz_1e21_V_per_m2": 4.05, "asymmetry": 0.29}, "C2": {"Vzz_1e21_V_per_m2": -1.67, "asymmetry": 0.57}, "C3": {"Vzz_1e21_V_per_m2": 2.04, "asymmetry": 0.77}, "C4": {"Vzz_1e21_V_per_m2": 2.91, "asymmetry": 0.85}, "C5": {"Vzz_1e21_V_per_m2": 2.27, "asymmetry": 0.63}, "C6": {"Vzz_1e21_V_per_m2": 2.76, "asymmetry": 0.08}, "C7": {"Vzz_1e21_V_per_m2": 3.35, "asymmetry": 0.09}, "C8": {"Vzz_1e21_V_per_m2": 3.81, "asymmetry": 0.13}, "C9": {"Vzz_1e21_V_per_m2": 3.13, "asymmetry": 0.92}, "N1": {"Vzz_1e21_V_per_m2": -9.07, "asymmetry": 0.32, "isotope": "14N", "quadrupole_coupling_size_MHz": 4.48, "highest_NQR_line_MHz": 3.72}, "N2": {"Vzz_1e21_V_per_m2": -8.9, "asymmetry": 0.58, "isotope": "14N", "quadrupole_coupling_size_MHz": 4.4, "highest_NQR_line_MHz": 3.94}, "N3": {"Vzz_1e21_V_per_m2": -5.35, "asymmetry": 0.83, "isotope": "14N", "quadrupole_coupling_size_MHz": 2.64, "highest_NQR_line_MHz": 2.53}, "N4": {"Vzz_1e21_V_per_m2": -8.82, "asymmetry": 0.56, "isotope": "14N", "quadrupole_coupling_size_MHz": 4.36, "highest_NQR_line_MHz": 3.88}, "N5": {"Vzz_1e21_V_per_m2": -6.33, "asymmetry": 0.19, "isotope": "14N", "quadrupole_coupling_size_MHz": 3.13, "highest_NQR_line_MHz": 2.5}, "H1": {"Vzz_1e21_V_per_m2": 2.67, "asymmetry": 0.05, "isotope": "2H", "quadrupole_coupling_size_MHz": 0.184, "highest_NQR_line_MHz": 0.141}, "H2": {"Vzz_1e21_V_per_m2": 2.75, "asymmetry": 0.07, "isotope": "2H", "quadrupole_coupling_size_MHz": 0.19, "highest_NQR_line_MHz": 0.146}, "H3": {"Vzz_1e21_V_per_m2": 2.64, "asymmetry": 0.06, "isotope": "2H", "quadrupole_coupling_size_MHz": 0.182, "highest_NQR_line_MHz": 0.139}, "H4": {"Vzz_1e21_V_per_m2": 2.86, "asymmetry": 0.08, "isotope": "2H", "quadrupole_coupling_size_MHz": 0.197, "highest_NQR_line_MHz": 0.152}, "H5": {"Vzz_1e21_V_per_m2": 2.81, "asymmetry": 0.05, "isotope": "2H", "quadrupole_coupling_size_MHz": 0.194, "highest_NQR_line_MHz": 0.148}, "H6": {"Vzz_1e21_V_per_m2": 2.84, "asymmetry": 0.05, "isotope": "2H", "quadrupole_coupling_size_MHz": 0.197, "highest_NQR_line_MHz": 0.15}, "H7": {"Vzz_1e21_V_per_m2": 2.82, "asymmetry": 0.05, "isotope": "2H", "quadrupole_coupling_size_MHz": 0.195, "highest_NQR_line_MHz": 0.149}, "H8": {"Vzz_1e21_V_per_m2": 2.75, "asymmetry": 0.08, "isotope": "2H", "quadrupole_coupling_size_MHz": 0.19, "highest_NQR_line_MHz": 0.146}, "H9": {"Vzz_1e21_V_per_m2": 2.8, "asymmetry": 0.03, "isotope": "2H", "quadrupole_coupling_size_MHz": 0.194, "highest_NQR_line_MHz": 0.147}, "Br": {"Vzz_1e21_V_per_m2": 19.1, "asymmetry": 0.19, "isotope": "79Br", "quadrupole_coupling_size_MHz": 142, "highest_NQR_line_MHz": 71.6}}}, "ground_state": {"method": "r²SCAN+rVV10", "program": "dft", "energy_above_hull_meV_per_atom": 279, "magnetic_order": "none"}, "notes_on_the_results": {"notes": ["By Löwdin's projections, Cu's d orbitals hold 9.63 electrons, and dxy + dx²−y² − (dxz + dyz)/2 − dz² is +0.15, with z along the axis of Vzz. These counts move charge from anions to cations, so they compare only between sites with like neighbours, and to about 0.03 electron. A positive imbalance makes Vzz more positive, but uneven p orbitals, which aren't counted, often outweigh it.", "Where the asymmetry is near 1, Vzz's sign and axis say little."]}, "run_times": {"this_property": ["r²SCAN+rVV10 single point with electric field gradients (50 atoms, 75 k-points): 24 s on 16 vCPUs (AMD EPYC).", "r²SCAN+rVV10 single point (50 atoms, 75 k-points): 38 s on 16 vCPUs (AMD EPYC).", "Together these used 17 vCPU-minutes."]}}